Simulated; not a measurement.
{"formula": "Sr3AlTi2O9", "space_group": "P-3m1", "property": "relaxed structure and formation energy", "method": {"name": "r²SCAN", "program": "dft", "known_error": "On oxides and halides in our tests, it missed measured formation enthalpies by 0.07 eV per atom and volumes by 1% on average. Its competing phases and elements may have used any of our builds. Put on one zero, their energies agreed within 0.13 meV per atom in nine of ten, but about one magnetic run in fifty ended in another state."}, "notes": ["A learned potential took the relaxation's first steps, and DFT finished it. No distortion of lower symmetry was looked for, except any that an order of spins or orbitals brings, so the crystal may be unstable against one.", "The hull is built from a list of measured and predicted phases of these elements, in the same method. Most of those were relaxed by a learned potential and then loosely by DFT, which in a few left the potential's cell as it was.", "In our tests the cohesive energies of 22 transition metals missed by 0.4 eV per atom on average, and a compound carries its elements' errors in proportion.", "The states at the Fermi level are averaged over about 0.1 eV.", "A label such as Sr1 counts that element's sites, in the structure's order.", "The formation energy is relative to fcc Sr (ferromagnetic in r²SCAN, unlike the real metal; the moments lower that metal by about 8 meV per Sr atom), fcc Al, ω-Ti (lower in r²SCAN than its usual form) and O₂ molecules.", "Our list of phases has no other structure of this formula, so none was compared.", "r²SCAN can give a metal moments that are too large, or that the real one lacks, and can choose the wrong order."], "caution": "Some of these results are doubtful; see the notes after them.", "values": {"formation_energy_eV_per_atom": -3.263, "energy_above_hull_meV_per_atom": 25, "cohesive_energy_eV_per_atom": 6.19, "band_gap_eV": 0.0, "states_at_fermi_level_per_eV_per_atom": 0.28, "unenhanced_sommerfeld_coefficient_mJ_per_K2_per_mol_of_atoms": 0.67, "density_g_per_cm3": 5.05, "volume_Å3_per_atom": 11.6, "magnetic_order": "ferromagnetic", "kind_of_order_is_decided_in_this_method": false, "net_moment_μB_per_formula_unit": 0.96, "dimensions_of_bonding": 3, "is_polar": false, "nearest_neighbours_Å": {"Al–O": 1.91, "Ti–O": 1.93, "Sr–O": 2.73}, "neighbours": {"Sr1": "12 O at 2.74 Å [SrO₁₂ cuboctahedron]", "Sr2": "12 O (3 at 2.73 and 9 at 2.74 Å) [SrO₁₂ cuboctahedron]", "Al": "6 O at 1.91 Å [AlO₆ octahedron]", "Ti": "6 O (3 at 1.93 and 3 at 1.98 Å) [TiO₆ octahedron]", "O1": "2 Ti at 1.98 Å (180° apart) and 4 Sr (2 at 2.73 and 2 at 2.74 Å)", "O2": "1 Al at 1.91 Å, 1 Ti at 1.93 Å (Al–O–Ti 179°) and 4 Sr at 2.74 Å"}, "shortest_distances_of_other_pairs_Å": {"Sr–Ti": 3.29, "Sr–Al": 3.35, "Al–Ti": 3.83, "Sr–Sr": 3.87, "Ti–Ti": 3.95}, "lowest_mixture_of_other_formulas": [{"formula": "SrTiO3", "space_group": "I4/mcm", "share_of_atoms": 0.667, "formation_energy_eV_per_atom": -3.454, "structure_is_from": "the Materials Project"}, {"formula": "SrAl2O4", "space_group": "P2_1", "share_of_atoms": 0.233, "formation_energy_eV_per_atom": -3.323, "structure_is_from": "the Materials Project"}, {"formula": "SrO2", "space_group": "C2/c", "share_of_atoms": 0.1, "formation_energy_eV_per_atom": -2.097, "structure_is_from": "OQMD"}], "energy_above_that_mixture_meV_per_atom": 25}, "structure": {"cell": {"a": 5.474, "c": 6.707}, "sites": [["Sr", "1a", 0, 0, 0], ["Sr", "2d", "1/3", "2/3", 0.3319], ["Al", "1b", 0, 0, 0.5], ["Ti", "2d", "1/3", "2/3", 0.8232], ["O", "3e", 0.5, 0, 0], ["O", "6i", 0.1644, 0.8356, 0.6635]], "relaxed_in": "r²SCAN", "before_relaxation": {"source": "a calculated one from the Alexandria database", "space_group": "P-3m1", "cell": {"a": 5.526, "c": 6.771}, "sites": [["Sr", "1a", 0, 0, 0], ["Sr", "2d", "1/3", "2/3", 0.3317], ["Al", "1b", 0, 0, 0.5], ["Ti", "2d", "1/3", "2/3", 0.8229], ["O", "3e", 0.5, 0, 0], ["O", "6i", 0.1643, 0.8357, 0.6635]]}}, "notes_on_the_results": {"notes": ["Through its 12 O, Sr1 shares faces with 6 Sr, 2 Al and 6 Ti, and corners with 12 Sr. Through its 12 O, Sr2 shares faces with 6 Sr, 3 Al and 5 Ti, and corners with 12 Sr. Through its 6 O, Al shares faces with 8 Sr, and corners with 6 Ti. Through its 6 O, Ti shares faces with 8 Sr, and corners with 3 Al and 3 Ti (Ti–O–Ti 180°).", "The SrO₂ in the mixture lies 9 meV per atom below a measured form, which is in space group I4/mmm (COD 1010114).", "The magnetic order is undecided, since the lowest states are too close to rank with confidence.", "Its Fermi level lies about 0.4 eV below a gap of about 2.7 eV, with 1 hole between them for every 15 atoms. The crystal's carriers and moments are those of holes in its anions' p bands. A functional without exact exchange spreads such holes too far, and so can a hybrid on the same symmetric structure. A real crystal would probably trap them, on single anions or in bonds between two, and not be a magnetic metal."]}, "run_times": {"relaxation_and_ground_state": ["The learned potential PET-MAD, first guess at the structure, which DFT may not use (15 atoms): 11 s on 4 vCPUs (AMD EPYC).", "r²SCAN single point, 5 runs (15 atoms): from 9 s to 23 s (both of those: 144 k-points, spin-polarised, light settings) on 4 vCPUs (AMD EPYC), summing to 75 s.", "r²SCAN single point, 5 runs (spin-polarised): from 7 s (30 atoms, 72 k-points, light settings) to 13 s (15 atoms, 486 k-points) on 16 vCPUs (AMD EPYC), summing to 50 s.", "r²SCAN relaxation (15 atoms, 288 k-points, spin-polarised, 5 steps): 13 s on 16 vCPUs (AMD EPYC).", "r²SCAN single point with band energies, 2 runs (15 atoms, 486 k-points, spin-polarised): 14 s (bands at 17 k-points) and 25 s (bands at 131 k-points) on 16 vCPUs (AMD EPYC).", "Together these used 33 vCPU-minutes."]}}